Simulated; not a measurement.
{"formula": "Nb2O5", "space_group": "P2_12_12_1", "property": "relaxed structure and formation energy", "method": {"name": "r²SCAN", "program": "dft", "known_error": "On oxides and halides in our tests, it missed measured formation enthalpies by 0.07 eV per atom and volumes by 1% on average. Its competing phases and elements may have used any of our builds. Put on one zero, their energies agreed within 0.13 meV per atom in nine of ten, but about one magnetic run in fifty ended in another state."}, "notes": ["A learned potential took the relaxation's first steps, and DFT finished it. No distortion of lower symmetry was looked for, except any that an order of spins or orbitals brings, so the crystal may be unstable against one.", "The hull is built from a list of measured and predicted phases of these elements, in the same method. Most of those were relaxed by a learned potential and then loosely by DFT, which in a few left the potential's cell as it was.", "In our tests the cohesive energies of 22 transition metals missed by 0.4 eV per atom on average, and a compound carries its elements' errors in proportion.", "A label such as Nb1 counts that element's sites, in the structure's order.", "The formation energy is relative to bcc Nb and O₂ molecules.", "In a wide-gap oxide of Ti, V, Nb, Ta, Mo or W, the gap in r²SCAN is typically 0 to 15% below the measured edge of absorption, by our tests."], "caution": "Some of these results are doubtful; see the notes after them.", "structure": {"cell": {"a": 5.068, "b": 7.406, "c": 10.91}, "sites": [["Nb", "4a", 0.0796, 0.052, 0.2429], ["Nb", "4a", 0.1646, 0.5891, 0.9549], ["O", "4a", 0.0141, -0.0144, 0.4144], ["O", "4a", 0.0583, 0.3087, 0.5464], ["O", "4a", 0.1034, 0.0108, 0.6849], ["O", "4a", 0.1373, 0.6142, 0.3907], ["O", "4a", 0.1161, 0.3027, 0.2927]], "relaxed_in": "r²SCAN", "before_relaxation": {"source": "a calculated one from the Materials Project", "space_group": "P2_12_12_1", "cell": {"a": 5.319, "b": 9.646, "c": 9.935}, "sites": [["Nb", "4a", 0.1112, 0.0309, 0.2828], ["Nb", "4a", 0.1118, 0.6557, 0.901], ["O", "4a", 0.0169, 0.0168, 0.464], ["O", "4a", 0.1094, 0.2926, 0.5291], ["O", "4a", 0.1313, 0.0936, 0.7394], ["O", "4a", 0.159, 0.5014, 0.3294], ["O", "4a", 0.2233, 0.2146, 0.2681]]}}, "values": {"formation_energy_eV_per_atom": -2.823, "energy_above_hull_meV_per_atom": 66, "cohesive_energy_eV_per_atom": 6.69, "band_gap_eV": 3.56, "gap_is_direct": false, "least_direct_gap_eV": 3.59, "density_g_per_cm3": 4.31, "volume_Å3_per_atom": 14.62, "magnetic_order": "none", "dimensions_of_bonding": 3, "is_polar": false, "nearest_neighbours_Å": {"Nb–O": 1.79}, "neighbours": {"Nb1": "5 O at 1.79 to 2.13 Å", "Nb2": "6 O at 1.86 to 2.24 Å [NbO₆ octahedron, uneven bonds, angles 75 to 102°]", "O1 and O2": "2 Nb at 1.86 to 1.98 Å (135 to 139° apart)", "O3": "2 Nb at 1.79 and 2.12 Å (154° apart)", "O4": "2 Nb at 1.88 and 1.94 Å (113° apart)", "O5": "3 Nb (1 at 1.94, 1 at 2.13 and 1 at 2.24 Å)"}, "shortest_distances_of_other_pairs_Å": {"Nb–Nb": 3.19}, "lowest_mixture_of_other_formulas": [{"formula": "Nb12O29", "space_group": "C2/m", "share_of_atoms": 0.976, "formation_energy_eV_per_atom": -2.881, "structure_is_from": "the Materials Project"}, {"formula": "O2", "space_group": "C2/m", "share_of_atoms": 0.024, "formation_energy_eV_per_atom": -0.028, "structure_is_from": "the Materials Project"}], "energy_above_that_mixture_meV_per_atom": -9}, "measured": ["Measured on Nb2O5 (U3O8 type): band gap 3.3 eV.", "Measured on Nb2O5 (orthorhombic, Pbam): band gap 3.5 eV.", "Measured on Nb2O5 (phase not stated): band gap 3.48 eV.", "Measured on Nb2O5 (phase not stated): band gap 3.4 eV (n-type).", "Measured on Nb2O5 (phase not stated): cohesive energy 6.79 eV per atom.", "Measured on Nb2O5 (phase not stated): cohesive energy 6.85 eV per atom (atomization enthalpy at 298 K, from measured heats, thermochemical cycle).", "Measured on Nb2O5 (phase not stated): density 4.47 g/cm³ (theoretical (fully dense)).", "Measured on Nb2O5 (phase not stated): density 4.47 g/cm³ (given as specific gravity).", "Measured on Nb2O5 (phase not stated): density 4.47 g/cm³.", "Measured on Nb2O5 (phase not stated): formation enthalpy -455.2 kcal/mol (298 K, combustion calorimetry).", "Measured on Nb2O5 (high-temperature form, P2/m): formation enthalpy -454 kcal/mol (298 K).", "Measured on Nb2O5 (phase not stated): formation enthalpy -1901.6 kJ/mol (298 K).", "Measured on Nb2O5 (C2/c): volume 11.91 Å³/atom (diffraction)."], "notes_on_the_results": {"notes": ["The crystal's relaxation moved far from the starting structure.", "Through its 5 O, Nb1 shares an edge with 1 Nb, and corners with 5 Nb (Nb–O–Nb 128 to 154°). Through its 6 O, Nb2 shares an edge with 1 Nb, and corners with 5 Nb (Nb–O–Nb 128 to 154°).", "The crystal lies 66 meV per atom above another structure of this formula, a measured one (COD 1528678) in space group C2/c. That structure has a formation energy of −2.889 eV per atom and 12.1 Å³ per atom, and is listed with 14 atoms in its primitive cell. On its own mesh of k-points, that structure's gap is 3.1 eV in r²SCAN.", "No moments survive from a start with parallel spins.", "The band gap is indirect, from a point near k = (0, 0.29, 0) to Γ. At their nearest, the two edges' k-points lie 0.25 Å⁻¹ apart. The least direct gap lies at a point near k = (0, 0.14, 0). Here k is in the reciprocal axes of the conventional cell."]}, "run_times": {"relaxation_and_ground_state": ["The learned potential PET-MAD, first guess at the structure, which DFT may not use (28 atoms): 12 s on 4 vCPUs (Intel Xeon).", "r²SCAN single point (28 atoms, 24 k-points, spin-polarised): 46 s on 4 vCPUs (AMD EPYC).", "r²SCAN single point (28 atoms, 108 k-points): 16 s on 16 vCPUs (AMD EPYC).", "r²SCAN relaxation, 2 runs (28 atoms): 16 s (45 k-points, 2 steps) and 42 s (24 k-points, 17 steps) on 16 vCPUs (AMD EPYC).", "r²SCAN single point with band energies, 2 runs (28 atoms, 45 k-points): 16 s (bands at 18 k-points) and 22 s (bands at 53 k-points) on 16 vCPUs (AMD EPYC).", "r²SCAN single point with band energies, 2 runs (28 atoms, 45 k-points, bands at 7 k-points): 33 to 36 s each on 4 vCPUs (AMD EPYC).", "Together these used 38 vCPU-minutes."]}}